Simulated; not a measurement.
{"formula": "Ca2GaSi2", "space_group": "C2/m", "property": "relaxed structure and formation energy", "method": {"name": "r²SCAN", "program": "dft", "known_error": "On alloys and other crystals with few anions or none in our tests, it missed measured formation enthalpies by 0.05 eV per atom and volumes by 1.5% on average. Its competing phases and elements may have used any of our builds. Put on one zero, their energies agreed within 0.13 meV per atom in nine of ten, but about one magnetic run in fifty ended in another state."}, "notes": ["The hull is built from a list of measured and predicted phases of these elements, in the same method. Most of those were relaxed by a learned potential and then loosely by DFT, which in a few left the potential's cell as it was.", "The states at the Fermi level are averaged over about 0.1 eV.", "A label such as Ca1 counts that element's sites, in the structure's order.", "The formation energy is relative to fcc Ca, α-Ga and diamond Si.", "Our list of phases has no other structure of this formula, so none was compared."], "values": {"formation_energy_eV_per_atom": -0.508, "energy_above_hull_meV_per_atom": 56, "cohesive_energy_eV_per_atom": 3.78, "band_gap_eV": 0.0, "states_at_fermi_level_per_eV_per_atom": 0.39, "unenhanced_sommerfeld_coefficient_mJ_per_K2_per_mol_of_atoms": 0.91, "density_g_per_cm3": 3.06, "volume_Å3_per_atom": 22.4, "magnetic_order": "none", "dimensions_of_bonding": 3, "is_polar": false, "nearest_neighbours_Å": {"Si–Si": 2.3, "Ga–Si": 2.45, "Ca–Si": 2.98}, "neighbours": {"Ca1": "6 Si at 2.98 to 3.25 Å, 2 Ga at 3.04 Å and 3 Ca (2 at 3.60 and 1 at 3.66 Å)", "Ca2": "7 Si at 3.06 to 3.44 Å and 4 Ga (1 at 3.13, 2 at 3.27 and 1 at 3.32 Å)", "Ga": "3 Si at 2.45 Å and 6 Ca at 3.04 to 3.32 Å", "Si1": "1 Si at 2.30 Å, 2 Ga at 2.45 Å and 6 Ca at 3.06 to 3.44 Å", "Si2": "1 Ga at 2.45 Å, 1 Si at 2.46 Å (Ga–Si–Si 106°) and 7 Ca at 2.98 to 3.25 Å"}, "lowest_mixture_of_other_formulas": [{"formula": "CaGaSi", "space_group": "P6_3/mmc", "share_of_atoms": 0.6, "formation_energy_eV_per_atom": -0.535, "structure_is_by_analogy": true}, {"formula": "CaSi", "space_group": "Cmcm", "share_of_atoms": 0.4, "formation_energy_eV_per_atom": -0.609, "structure_is_from": "the Materials Project"}], "energy_above_that_mixture_meV_per_atom": 56}, "structure": {"cell": {"a": 11.124, "b": 4.263, "c": 10.479, "beta": 115.64}, "sites": [["Ca", "4i", 0.108, 0, 0.409], ["Ca", "4i", 0.2828, 0, 0.8438], ["Ga", "4i", 0.4529, 0, 0.1935], ["Si", "4i", 0.048, 0, 0.9222], ["Si", "4i", 0.3933, 0, 0.3926]], "relaxed_in": "r²SCAN", "before_relaxation": {"source": "a calculated one from the Alexandria database", "space_group": "C2/m", "cell": {"a": 11.138, "b": 4.316, "c": 10.493, "beta": 116.19}, "sites": [["Ca", "4i", 0.1078, 0, 0.4094], ["Ca", "4i", 0.2823, 0, 0.8409], ["Ga", "4i", 0.4523, 0, 0.1929], ["Si", "4i", 0.0505, 0, 0.9239], ["Si", "4i", 0.3916, 0, 0.3929]]}}, "notes_on_the_results": {"notes": ["DFT reaches this structure both by itself and after a learned potential has taken the relaxation's first steps. No distortion of lower symmetry was looked for, except any that an order of spins or orbitals brings, so the crystal may be unstable against one.", "No moments survive from a start with parallel spins."]}, "run_times": {"relaxation_and_ground_state": ["The learned potential PET-MAD, first guess at the structure, which DFT may not use (10 atoms): 16 s on 4 vCPUs (AMD EPYC).", "r²SCAN single point, 3 runs (10 atoms): from 15 s (180 k-points, light settings) to 18 s (48 k-points, spin-polarised) on 4 vCPUs (Intel Xeon), summing to 50 s.", "r²SCAN single point, 2 runs (10 atoms): 5 s (180 k-points, spin-polarised, light settings) and 17 s (480 k-points) on 16 vCPUs.", "r²SCAN relaxation, 2 runs (10 atoms): 5 s (100 k-points, 6 steps) and 12 s (200 k-points, 8 steps) on 16 vCPUs (AMD EPYC).", "r²SCAN single point with band energies (10 atoms, 240 k-points, bands at 283 k-points): 10 s on 16 vCPUs (AMD EPYC).", "Together these used 17 vCPU-minutes."]}}